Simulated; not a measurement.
{"formula": "V2Si4O11", "space_group": "P-1", "property": "infrared spectrum", "method": {"name": "r²SCAN+U (U = 1 eV on V), from the harmonic vibrations at Γ and the Born charges, with those charges from Berry phases, and with the electronic permittivity in HSE06", "program": "dft", "known_error": "In our tests of r²SCAN on 200 measured infrared and Raman lines of 41 crystals, half of the frequencies were within 1.6% and nine in ten within 7%, soft ones worst, but no intensity was compared with a measurement; none of those tests was on a magnet."}, "notes": ["In our tests HSE06's electronic permittivity was 5% below the measured one in MnO, and 7 to 25% below PBEsol+U's in four oxides.", "By symmetry, the optical modes are 51Ag, seen in Raman spectra alone; and 48Au, seen in infrared spectra alone.", "Only a few kinds of bond are examined in naming a mode's motion, so it may also stretch others.", "The lines are at their harmonic, transverse frequencies. Stability away from Γ wasn't calculated. Intensities are areas, averaged over directions and for a mole of the formula as it's written. A relative one has the largest as 100, and is null where symmetry forbids the line. Only the main shares of the kinetic energy are given.", "The remaining notes are on the crystal's structure and ground state.", "In our tests on oxides, the gap in r²SCAN with a U missed measured ones by 0.5 eV on average, and was about as often too wide as too narrow.", "r²SCAN+U can choose the wrong magnetic order, or give one to a crystal that really has none."], "caution": "Some of these results are doubtful; see the notes after them.", "structure": {"cell": {"a": 6.898, "b": 7.203, "c": 8.527, "alpha": 100.02, "beta": 102.67, "gamma": 102.69}, "sites": [["V", "2i", 0.136, 0.3758, 0.1141], ["V", "2i", 0.3656, 0.6223, 0.8873], ["Si", "2i", 0.01, 0.2116, 0.7246], ["Si", "2i", 0.2789, 0.6205, 0.4801], ["Si", "2i", 0.2723, 0.9832, 0.1073], ["Si", "2i", 0.4494, 0.2242, 0.7124], ["O", "2i", 0.073, 0.4147, 0.8741], ["O", "2i", 0.1398, 0.7713, 0.4405], ["O", "2i", 0.0883, 0.9652, 0.1978], ["O", "2i", 0.1959, 0.7972, 0.9474], ["O", "2i", 0.1736, 0.4215, 0.3369], ["O", "2i", 0.2071, 0.1626, 0.6811], ["O", "2i", 0.3003, 0.5878, 0.662], ["O", "2i", 0.3222, 0.2017, 0.0734], ["O", "2i", 0.4406, 0.581, 0.1299], ["O", "2i", 0.4999, 0.728, 0.453], ["O", "2i", 0.4732, 0.9565, 0.2311]], "relaxed_in": "r²SCAN+U (U = 1 eV on V)", "starting_structure": "a calculated one from the Alexandria database"}, "values": {"infrared_active_lines": 48, "strongest_line_cm-1": 1074, "its_intensity_km_per_mol": 2219, "total_intensity_km_per_mol": 14699, "highest_polar_longitudinal_frequency_cm-1": 1282, "lines": [{"frequency_cm-1": 82, "symmetry": "Ag", "relative_intensity": null, "raman_active": true, "kinetic_energy": "O 76%, Si 20%"}, {"frequency_cm-1": 110, "symmetry": "Ag", "relative_intensity": null, "raman_active": true, "kinetic_energy": "O 66%, Si 30%"}, {"frequency_cm-1": 124, "symmetry": "Ag", "relative_intensity": null, "raman_active": true, "kinetic_energy": "V 47%, O 35%, Si 18%"}, {"frequency_cm-1": 131, "symmetry": "Au", "relative_intensity": 1, "raman_active": false, "kinetic_energy": "O 77%"}, {"frequency_cm-1": 133, "symmetry": "Ag", "relative_intensity": null, "raman_active": true, "kinetic_energy": "O 41%, V 30%, Si 30%"}, {"frequency_cm-1": 141, "symmetry": "Au", "relative_intensity": 3, "raman_active": false, "kinetic_energy": "O 43%, V 38%, Si 19%"}, {"frequency_cm-1": 148, "symmetry": "Au", "relative_intensity": 6, "raman_active": false, "kinetic_energy": "O 44%, V 41%, Si 16%"}, {"frequency_cm-1": 154, "symmetry": "Ag", "relative_intensity": null, "raman_active": true, "kinetic_energy": "V 56%, O 32%"}, {"frequency_cm-1": 159, "symmetry": "Au", "relative_intensity": 3, "raman_active": false, "kinetic_energy": "O 56%, V 28%, Si 16%"}, {"frequency_cm-1": 160, "symmetry": "Ag", "relative_intensity": null, "raman_active": true, "kinetic_energy": "O 60%, Si 26%"}, {"frequency_cm-1": 173, "symmetry": "Ag", "relative_intensity": null, "raman_active": true, "kinetic_energy": "O 49%, V 37%"}, {"frequency_cm-1": 184, "symmetry": "Ag", "relative_intensity": null, "raman_active": true, "kinetic_energy": "O 64%, Si 22%"}, {"frequency_cm-1": 185, "symmetry": "Au", "relative_intensity": 0, "raman_active": false, "kinetic_energy": "O 60%, V 26%"}, {"frequency_cm-1": 199, "symmetry": "Ag", "relative_intensity": null, "raman_active": true, "kinetic_energy": "O 45%, V 36%, Si 19%"}, {"frequency_cm-1": 201, "symmetry": "Au", "relative_intensity": 1, "raman_active": false, "kinetic_energy": "O 64%, V 20%, Si 16%"}, {"frequency_cm-1": 205, "symmetry": "Ag", "relative_intensity": null, "raman_active": true, "kinetic_energy": "O 65%, V 21%"}, {"frequency_cm-1": 212, "symmetry": "Au", "relative_intensity": 1, "raman_active": false, "kinetic_energy": "O 50%, V 35%"}, {"frequency_cm-1": 214, "symmetry": "Au", "relative_intensity": 1, "raman_active": false, "kinetic_energy": "O 65%, V 20%"}, {"frequency_cm-1": 222, "symmetry": "Ag", "relative_intensity": null, "raman_active": true, "kinetic_energy": "O 56%, V 29%, Si 15%"}, {"frequency_cm-1": 227, "symmetry": "Ag", "relative_intensity": null, "raman_active": true, "kinetic_energy": "O 57%, V 25%, Si 18%"}, {"frequency_cm-1": 232, "symmetry": "Au", "relative_intensity": 2, "raman_active": false, "kinetic_energy": "O 64%, Si 24%"}, {"frequency_cm-1": 236, "symmetry": "Au", "relative_intensity": 2, "raman_active": false, "kinetic_energy": "O 54%, V 34%"}, {"frequency_cm-1": 240, "symmetry": "Ag", "relative_intensity": null, "raman_active": true, "kinetic_energy": "O 53%, V 38%"}, {"frequency_cm-1": 244, "symmetry": "Ag", "relative_intensity": null, "raman_active": true, "kinetic_energy": "O 78%"}, {"frequency_cm-1": 247, "symmetry": "Au", "relative_intensity": 2, "raman_active": false, "kinetic_energy": "O 70%, V 15%"}, {"frequency_cm-1": 262, "symmetry": "Ag", "relative_intensity": null, "raman_active": true, "kinetic_energy": "O 75%"}, {"frequency_cm-1": 266, "symmetry": "Au", "relative_intensity": 0, "raman_active": false, "kinetic_energy": "O 66%, V 22%"}, {"frequency_cm-1": 271, "symmetry": "Ag", "relative_intensity": null, "raman_active": true, "kinetic_energy": "V 42%, O 41%, Si 17%"}, {"frequency_cm-1": 274, "symmetry": "Au", "relative_intensity": 2, "raman_active": false, "kinetic_energy": "O 66%, V 20%"}, {"frequency_cm-1": 288, "symmetry": "Au", "relative_intensity": 2, "raman_active": false, "kinetic_energy": "O 80%"}, {"frequency_cm-1": 295, "symmetry": "Ag", "relative_intensity": null, "raman_active": true, "kinetic_energy": "O 76%"}, {"frequency_cm-1": 301, "symmetry": "Au", "relative_intensity": 6, "raman_active": false, "kinetic_energy": "O 80%"}, {"frequency_cm-1": 304, "symmetry": "Ag", "relative_intensity": null, "raman_active": true, "kinetic_energy": "O 86%"}, {"frequency_cm-1": 307, "symmetry": "Au", "relative_intensity": 2, "raman_active": false, "kinetic_energy": "O 44%, V 31%, Si 25%"}, {"frequency_cm-1": 313, "symmetry": "Ag", "relative_intensity": null, "raman_active": true, "kinetic_energy": "O 58%, Si 21%, V 21%"}, {"frequency_cm-1": 322, "symmetry": "Ag", "relative_intensity": null, "raman_active": true, "kinetic_energy": "O 78%"}, {"frequency_cm-1": 330, "symmetry": "Au", "relative_intensity": 6, "raman_active": false, "kinetic_energy": "O 74%"}, {"frequency_cm-1": 336, "symmetry": "Ag", "relative_intensity": null, "raman_active": true, "kinetic_energy": "O 60%, V 31%"}, {"frequency_cm-1": 339, "symmetry": "Au", "relative_intensity": 10, "raman_active": false, "kinetic_energy": "O 76%"}, {"frequency_cm-1": 352, "symmetry": "Au", "relative_intensity": 13, "raman_active": false, "kinetic_energy": "O 64%, V 20%, Si 15%"}, {"frequency_cm-1": 356, "symmetry": "Ag", "relative_intensity": null, "raman_active": true, "kinetic_energy": "O 69%, Si 26%"}, {"frequency_cm-1": 368, "symmetry": "Ag", "relative_intensity": null, "raman_active": true, "kinetic_energy": "O 75%, Si 22%"}, {"frequency_cm-1": 381, "symmetry": "Au", "relative_intensity": 5, "raman_active": false, "kinetic_energy": "O 75%, Si 16%"}, {"frequency_cm-1": 389, "symmetry": "Au", "relative_intensity": 3, "raman_active": false, "kinetic_energy": "O 84%"}, {"frequency_cm-1": 389, "symmetry": "Ag", "relative_intensity": null, "raman_active": true, "kinetic_energy": "O 86%"}, {"frequency_cm-1": 401, "symmetry": "Au", "relative_intensity": 28, "raman_active": false, "kinetic_energy": "O 67%, Si 31%"}, {"frequency_cm-1": 416, "symmetry": "Ag", "relative_intensity": null, "raman_active": true, "kinetic_energy": "O 71%, Si 28%"}, {"frequency_cm-1": 421, "symmetry": "Au", "relative_intensity": 1, "raman_active": false, "kinetic_energy": "O 93%"}, {"frequency_cm-1": 425, "symmetry": "Ag", "relative_intensity": null, "raman_active": true, "kinetic_energy": "O 92%"}, {"frequency_cm-1": 435, "symmetry": "Ag", "relative_intensity": null, "raman_active": true, "kinetic_energy": "O 70%, Si 24%"}, {"frequency_cm-1": 438, "symmetry": "Au", "relative_intensity": 16, "raman_active": false, "kinetic_energy": "O 75%, Si 23%"}, {"frequency_cm-1": 451, "symmetry": "Ag", "relative_intensity": null, "raman_active": true, "kinetic_energy": "O 75%, Si 21%"}, {"frequency_cm-1": 455, "symmetry": "Au", "relative_intensity": 10, "raman_active": false, "kinetic_energy": "O 55%, Si 37%"}, {"frequency_cm-1": 461, "symmetry": "Ag", "relative_intensity": null, "raman_active": true, "kinetic_energy": "O 70%, Si 25%"}, {"frequency_cm-1": 473, "symmetry": "Au", "relative_intensity": 20, "raman_active": false, "kinetic_energy": "O 69%, Si 26%"}, {"frequency_cm-1": 480, "symmetry": "Au", "relative_intensity": 6, "raman_active": false, "kinetic_energy": "O 83%"}, {"frequency_cm-1": 504, "symmetry": "Ag", "relative_intensity": null, "raman_active": true, "kinetic_energy": "O 89%"}, {"frequency_cm-1": 510, "symmetry": "Au", "relative_intensity": 12, "raman_active": false, "kinetic_energy": "O 70%, Si 26%"}, {"frequency_cm-1": 514, "symmetry": "Ag", "relative_intensity": null, "raman_active": true, "kinetic_energy": "O 81%, Si 16%"}, {"frequency_cm-1": 525, "symmetry": "Au", "relative_intensity": 8, "raman_active": false, "kinetic_energy": "O 85%"}, {"frequency_cm-1": 527, "symmetry": "Ag", "relative_intensity": null, "raman_active": true, "kinetic_energy": "O 78%, Si 17%"}, {"frequency_cm-1": 534, "symmetry": "Au", "relative_intensity": 6, "raman_active": false, "kinetic_energy": "O 77%"}, {"frequency_cm-1": 547, "symmetry": "Ag", "relative_intensity": null, "raman_active": true, "kinetic_energy": "O 76%, Si 16%"}, {"frequency_cm-1": 562, "symmetry": "Ag", "relative_intensity": null, "raman_active": true, "kinetic_energy": "O 42%, Si 37%, V 20%"}, {"frequency_cm-1": 570, "symmetry": "Au", "relative_intensity": 1, "raman_active": false, "kinetic_energy": "O 77%"}, {"frequency_cm-1": 596, "symmetry": "Au", "relative_intensity": 26, "raman_active": false, "kinetic_energy": "O 53%, Si 28%, V 19%"}, {"frequency_cm-1": 615, "symmetry": "Ag", "relative_intensity": null, "raman_active": true, "kinetic_energy": "O 59%, V 22%, Si 19%"}, {"frequency_cm-1": 666, "symmetry": "Ag", "relative_intensity": null, "raman_active": true, "kinetic_energy": "O 73%, Si 25%"}, {"frequency_cm-1": 671, "symmetry": "Au", "relative_intensity": 12, "raman_active": false, "kinetic_energy": "O 61%, Si 26%"}, {"frequency_cm-1": 702, "symmetry": "Au", "relative_intensity": 7, "raman_active": false, "kinetic_energy": "O 61%, Si 39%"}, {"frequency_cm-1": 717, "symmetry": "Ag", "relative_intensity": null, "raman_active": true, "kinetic_energy": "O 57%, Si 43%"}, {"frequency_cm-1": 732, "symmetry": "Ag", "relative_intensity": null, "raman_active": true, "kinetic_energy": "O 59%, Si 40%", "motion": "stretches Si–O"}, {"frequency_cm-1": 748, "symmetry": "Au", "relative_intensity": 13, "raman_active": false, "kinetic_energy": "O 60%, Si 39%", "motion": "stretches Si–O"}, {"frequency_cm-1": 791, "symmetry": "Ag", "relative_intensity": null, "raman_active": true, "kinetic_energy": "Si 55%, O 44%", "motion": "stretches Si–O"}, {"frequency_cm-1": 799, "symmetry": "Au", "relative_intensity": 22, "raman_active": false, "kinetic_energy": "Si 51%, O 47%", "motion": "stretches Si–O"}, {"frequency_cm-1": 811, "symmetry": "Au", "relative_intensity": 6, "raman_active": false, "kinetic_energy": "Si 52%, O 48%", "motion": "stretches Si–O"}, {"frequency_cm-1": 823, "symmetry": "Au", "relative_intensity": 27, "raman_active": false, "kinetic_energy": "Si 60%, O 39%", "motion": "stretches Si–O"}, {"frequency_cm-1": 829, "symmetry": "Ag", "relative_intensity": null, "raman_active": true, "kinetic_energy": "O 55%, Si 45%", "motion": "stretches Si–O"}, {"frequency_cm-1": 837, "symmetry": "Au", "relative_intensity": 16, "raman_active": false, "kinetic_energy": "Si 65%, O 35%", "motion": "stretches Si–O"}, {"frequency_cm-1": 843, "symmetry": "Ag", "relative_intensity": null, "raman_active": true, "kinetic_energy": "Si 68%, O 31%", "motion": "stretches Si–O"}, {"frequency_cm-1": 855, "symmetry": "Ag", "relative_intensity": null, "raman_active": true, "kinetic_energy": "Si 58%, O 42%", "motion": "stretches Si–O"}, {"frequency_cm-1": 896, "symmetry": "Au", "relative_intensity": 56, "raman_active": false, "kinetic_energy": "O 64%, Si 36%", "motion": "stretches Si–O"}, {"frequency_cm-1": 904, "symmetry": "Ag", "relative_intensity": null, "raman_active": true, "kinetic_energy": "O 69%, Si 30%", "motion": "stretches Si–O"}, {"frequency_cm-1": 926, "symmetry": "Au", "relative_intensity": 47, "raman_active": false, "kinetic_energy": "O 62%, Si 37%", "motion": "stretches Si–O"}, {"frequency_cm-1": 931, "symmetry": "Ag", "relative_intensity": null, "raman_active": true, "kinetic_energy": "O 59%, Si 41%", "motion": "stretches Si–O"}, {"frequency_cm-1": 974, "symmetry": "Au", "relative_intensity": 2, "raman_active": false, "kinetic_energy": "O 69%, Si 31%", "motion": "stretches Si–O"}, {"frequency_cm-1": 975, "symmetry": "Ag", "relative_intensity": null, "raman_active": true, "kinetic_energy": "O 68%, Si 31%", "motion": "stretches Si–O"}, {"frequency_cm-1": 1053, "symmetry": "Ag", "relative_intensity": null, "raman_active": true, "kinetic_energy": "O 73%, Si 27%", "motion": "stretches Si–O"}, {"frequency_cm-1": 1053, "symmetry": "Au", "relative_intensity": 0, "raman_active": false, "kinetic_energy": "O 74%, Si 26%", "motion": "stretches Si–O"}, {"frequency_cm-1": 1056, "symmetry": "Ag", "relative_intensity": null, "raman_active": true, "kinetic_energy": "O 75%, Si 25%", "motion": "stretches Si–O"}, {"frequency_cm-1": 1057, "symmetry": "Au", "relative_intensity": 86, "raman_active": false, "kinetic_energy": "O 76%, Si 24%", "motion": "stretches Si–O"}, {"frequency_cm-1": 1071, "symmetry": "Ag", "relative_intensity": null, "raman_active": true, "kinetic_energy": "O 74%, Si 25%", "motion": "stretches Si–O"}, {"frequency_cm-1": 1074, "symmetry": "Au", "relative_intensity": 100, "raman_active": false, "kinetic_energy": "O 71%, Si 29%", "motion": "stretches Si–O"}, {"frequency_cm-1": 1106, "symmetry": "Au", "relative_intensity": 17, "raman_active": false, "kinetic_energy": "O 77%, Si 22%", "motion": "stretches Si–O"}, {"frequency_cm-1": 1112, "symmetry": "Ag", "relative_intensity": null, "raman_active": true, "kinetic_energy": "O 79%, Si 21%", "motion": "stretches Si–O"}, {"frequency_cm-1": 1134, "symmetry": "Au", "relative_intensity": 23, "raman_active": false, "kinetic_energy": "O 77%, Si 23%", "motion": "stretches Si–O"}, {"frequency_cm-1": 1141, "symmetry": "Ag", "relative_intensity": null, "raman_active": true, "kinetic_energy": "O 76%, Si 23%", "motion": "stretches Si–O"}, {"frequency_cm-1": 1255, "symmetry": "Au", "relative_intensity": 22, "raman_active": false, "kinetic_energy": "O 81%, Si 19%", "motion": "stretches Si–O"}, {"frequency_cm-1": 1256, "symmetry": "Ag", "relative_intensity": null, "raman_active": true, "kinetic_energy": "O 81%, Si 19%", "motion": "stretches Si–O"}]}, "ground_state": {"method": "r²SCAN+U", "program": "dft", "energy_above_hull_meV_per_atom": 89, "magnetic_order": "antiferromagnetic", "kind_of_order_is_decided_in_this_method": false}, "notes_on_the_results": {"notes": ["The second strongest line, at 1057 cm⁻¹, is 86% as strong as the strongest, so a small error could make them change places.", "The Born charges, as means over directions and each element's atoms, are 3.27 for V, 3.45 for Si and −1.85 for O. A line's dipole needn't follow from the mean Born charges, since their principal values run from 2.40 to 4.13 for V, from 2.75 to 5.37 for Si and from −4.31 to −0.92 for O.", "The remaining notes are on the crystal's structure and ground state.", "The magnetic order is undecided, since the lowest states are too close to rank with confidence.", "The gap depends on the order: in r²SCAN+U and on the same k-points, another state, with a net moment of 4.0 μB per formula unit, has a gap that is 0.16 eV narrower."]}, "run_times": {"this_property": ["r²SCAN+U finite-difference Γ-point phonons with their ground state (34 atoms, 45 k-points, spin-polarised): 74 min on 16 vCPUs (AMD EPYC).", "r²SCAN+U single point with Berry-phase polarisation, 103 runs (34 atoms, 80 k-points, spin-polarised): 36 s to 2.8 min each on 16 vCPUs, summing to 2.0 h.", "HSE06 single point (34 atoms, 12 k-points, spin-polarised): 15 min on 16 vCPUs (Intel Xeon).", "HSE06 DFPT permittivity and Born charges with their ground state (34 atoms, 12 k-points, further k-points of its own for the field's response, spin-polarised): 9.6 min on 32 vCPUs (Intel Xeon).", "Together these used 61 vCPU-hours."]}}